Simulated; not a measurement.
{"formula": "Ca4YSe5", "space_group": "I4/m", "property": "optical response and colour of a metal", "method": {"name": "r²SCAN+rVV10", "program": "dft", "known_error": "In our tests on 21 metals, its reflectance near 633 nm missed the measured one by 4 percentage points in the median, but by 19 to 28 in copper, TiN and AuAl₂, and in an earlier test by 38 in VN."}, "notes": ["The spectrum is that of independent particles, without local fields or spin–orbit coupling. The free electrons' damping isn't calculated, but taken as 0.1 eV. The transitions between bands are smeared by 0.1 eV, and their lifetimes, which would smooth peaks and dips, are left out.", "A reflectance is a flat surface's at normal incidence, and the colour is that of its mirror reflection in daylight. They and ε are means over polarisations. The film is free-standing and has that mean ε, and the sunlight is AM1.5G. The sphere is far smaller than the wavelength, and a value for a range is a mean over photon energy.", "The lowest plasmon is taken as the first energy at which ε₁ rises through zero with an ε₂ under 2, or under 5 if that zero is sharp. The strongest peak of energy loss can lie far higher."], "caution": "The crystal's structure or ground state is in some doubt; see the notes after the results.", "structure": {"cell": {"a": 9.261, "c": 5.849}, "sites": [["Ca", "8h", 0.1994, 0.4012, 0], ["Y", "2a", 0, 0, 0], ["Se", "2b", 0, 0, 0.5], ["Se", "8h", 0.099, 0.704, 0]], "relaxed_in": "r²SCAN+rVV10", "starting_structure": "a calculated one from the Alexandria database"}, "values": {"unscreened_plasma_energy_of_free_electrons_eV": 2.96, "least_unscreened_plasma_energy_over_polarisations_eV": 2.82, "polarisation_of_plasmon_and_onset": "along c", "lowest_plasmon_eV": 1.37, "interband_onset_eV": null, "width_of_clear_window_above_plasmon_eV": 2.06, "reflectance_percent": {"450 nm": 16, "550 nm": 12, "633 nm": 8, "650 nm": 7}, "permittivity_at_633_nm": {"ε1": 3.2, "ε2": 0.32}, "interband_ε2": {"0.5 eV": 0.54, "0.75 eV": 2.5, "1 eV": 1.2, "1.25 eV": 0.7, "1.5 eV": 0.46, "2 eV": 0.19, "3 eV": 0.25, "5 eV": 6.8}, "colour_CIELAB": {"L*": 40, "a*": -3, "b*": -11, "C*": 11}, "sunlight_absorbed_by_an_opaque_piece_percent": 73, "daylight_through_a_10_nm_film_percent": 94, "width_of_hyperbolic_range_eV": 0.0, "absorption_of_a_small_sphere_in_water_um2_per_um3": {"400 to 700 nm": 1.1, "700 to 1350 nm": 20}, "mean_interband_ε2_from_800_to_2500_nm": 1.2}, "ground_state": {"method": "r²SCAN+rVV10", "program": "dft", "energy_above_hull_meV_per_atom": 16, "magnetic_order": "none"}, "notes_on_the_results": {"notes": ["The free electrons' plasma energy is 2.96 eV (2.8 across c and 3.2 along c). The plasmon is given for light polarised along c, where the crystal conducts best. With the transitions between bands, the lowest plasmon lies at 1.37 eV, where that polarisation's ε₁ rises through zero and ε₂, with the free electrons' part, is 0.48. By axis, the lowest plasmons are: 1.33 eV across c and 1.37 eV along c.", "Up to 8 eV, the mean ε₂ of the transitions between bands has local peaks of 2.5 at 0.8 eV and 7.9 at 6.2 eV. For light polarised along c, the ε₂ of the transitions between bands is already over 1 at 0.3 eV, the lowest energy that is looked at, so no onset is given. But it falls under 1 higher up. Counting only energies below 5 eV, it stays there longest from 0.32 eV, and that stretch ends at 3.43 eV. It stays under 1 from the plasmon up to 3.43 eV, which is a clear window of 2.06 eV.", "Between 0.5 and 5 eV, a small sphere of it in water absorbs with its most prominent peak at 1.08 eV, where its cross-section for each volume is 75 μm² per μm³ and ε is −3.5 + 0.89i for the polarisation that absorbs most. The sphere's plasmon needs ε₁ near −3.5 and a small ε₂.", "The remaining notes are on the crystal's structure and ground state.", "Another structure of this formula, one from Alexandria in space group I4/mmm, lies 7 meV per atom below the crystal."]}, "run_times": {"this_property": ["r²SCAN+rVV10 single point with independent-particle optics (10 atoms, 256 k-points, 128-point k-mesh for the optics, 163 bands, k·p interpolation between the k-points): 2.9 min on 4 vCPUs (Intel Xeon)."]}}